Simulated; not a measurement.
{"formula": "Ba2PuS6", "space_group": "P4_2/nmc", "property": "electric field gradients and quadrupole couplings", "method": {"name": "r²SCAN+rVV10", "program": "dft", "known_error": "In our tests on 74 crystals, none a known magnet or with a U, 83 quadrupole couplings lay typically 10% from the measured ones, but small ones can be far off, and in four salts with nearly degenerate d orbitals Fe's Mössbauer splittings were mostly 1.6 to 3 times too large."}, "notes": ["The gradients are for atoms at rest. Vzz is the tensor's principal value of largest size. A coupling is the size of eQVzz/h, for the isotope's tabulated quadrupole moment Q (Stone, IAEA, INDC(NDS)-0833, 2021). A site's number counts its element's sites in the structure's order.", "Spin–orbit coupling is left out, which can move the gradients at and beside Pu. In our tests it moved some heavy elements' by next to nothing, and Bi's in Bi₂Se₃ by over half.", "The gradients are those of the magnetic state, whose order, uneven filling of the orbitals or slight distortion can give a site a gradient or an asymmetry that the structure's symmetry forbids. Where it makes a site's atoms differ, the largest is given. An NQR line leaves out the hyperfine field of that order, which would split it.", "The remaining notes are on the crystal's structure and ground state.", "A partly filled 5f shell has several states in r²SCAN, and a calculation can end in one that is up to 0.1 eV per atom above the lowest, with another gap and another ranking of the magnetic orders.", "r²SCAN puts the filled 5f levels of plutonium too high and the empty ones too low, so the real gap may be much wider than r²SCAN's.", "With spin–orbit coupling a gap in r²SCAN+rVV10 is usually too narrow, so it needn't be nearer the real one than the gap without.", "r²SCAN+rVV10 can choose the wrong magnetic order, or give one to a crystal that really has none."], "caution": "Some of these results are doubtful; see the notes after them.", "values": {"sites": {"Ba": {"Vzz_1e21_V_per_m2": 6.43, "asymmetry": 0.41, "isotope": "137Ba", "quadrupole_coupling_size_MHz": 36.7, "highest_NQR_line_MHz": 18.8}, "Pu": {"Vzz_1e21_V_per_m2": null}, "S1": {"Vzz_1e21_V_per_m2": -2.04, "asymmetry": 0.84, "Vzz_axis": "along c", "isotope": "33S", "quadrupole_coupling_size_MHz": 3.43, "highest_NQR_line_MHz": 1.9}, "S2": {"Vzz_1e21_V_per_m2": 25.1, "asymmetry": 0.21, "Vzz_axis": "towards a neighbouring S", "isotope": "33S", "quadrupole_coupling_size_MHz": 42.1, "highest_NQR_line_MHz": 21.2}}}, "structure": {"origin_choice": 2, "cell": {"a": 5.425, "c": 15.689}, "sites": [["Ba", "4c", 0.75, 0.25, 0.1171], ["Pu", "2a", 0.75, 0.25, 0.75], ["S", "4d", 0.25, 0.25, 0.2286], ["S", "8g", 0.25, 0.5594, 0.4166]], "relaxed_in": "r²SCAN+rVV10", "starting_structure": "a guess, made by putting other elements into another crystal's structure, and relaxing or resizing it with learned potentials"}, "ground_state": {"method": "r²SCAN+rVV10", "program": "dft", "energy_above_hull_meV_per_atom": 0, "magnetic_order": "antiferromagnetic"}, "notes_on_the_results": {"notes": ["In 10²¹ V/m², Vzz comes out as −11.6 (asymmetry 0.08) at Pu. That isn't given as a value, since the f shell may be partly filled, and this calculation can't be relied on for which of its orbitals are filled.", "By Löwdin's projections, S1's p orbital along the axis of Vzz holds 1.59 electrons, and the two across it 1.52 each on average; S2's p orbital along the axis of Vzz holds 1.05 electrons, and the two across it 1.67 each on average. These counts move charge from anions to cations, so they compare only between sites with like neighbours, and to about 0.03 electron. In our tests such counts followed large changes of a gradient, but not always those of about 10%.", "Where the asymmetry is near 1, Vzz's sign and axis say little.", "The remaining notes are on the crystal's structure and ground state.", "The ground state's moments on plutonium are the spins alone, without the orbital moments that spin–orbit coupling brings. The real moments on plutonium, and their order, may be quite different, or they may vanish.", "In its magnetic order, a distortion strains the crystal by up to 0.7% and shifts atoms by up to 0.03 Å, which is averaged out in the structure that is given.", "The ground state's band edges weren't searched for again with spin–orbit coupling, so its gap with that may be too wide."]}, "run_times": {"this_property": ["r²SCAN+rVV10 single point with electric field gradients (36 atoms, 48 k-points, spin-polarised): 99 s on 16 vCPUs (Intel Xeon).", "r²SCAN+rVV10 single point (36 atoms, 48 k-points, spin-polarised): 2.5 min on 16 vCPUs (Intel Xeon).", "Together these used 66 vCPU-minutes."]}}